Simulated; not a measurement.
{"formula": "YZr2Ni9", "space_group": "P4/mmm", "property": "optical response and colour of a metal", "method": {"name": "r²SCAN", "program": "dft", "known_error": "In our tests on 21 metals, its reflectance near 633 nm missed the measured one by 4 percentage points in the median, but by 19 to 28 in copper, TiN and AuAl₂, and in an earlier test by 38 in VN."}, "notes": ["The spectrum is that of independent particles, without local fields or spin–orbit coupling. The free electrons' damping isn't calculated, but taken as 0.1 eV. The transitions between bands are smeared by 0.1 eV, and their lifetimes, which would smooth peaks and dips, are left out.", "A reflectance is a flat surface's at normal incidence, and the colour is that of its mirror reflection in daylight. They and ε are means over polarisations. The film is free-standing and has that mean ε, and the sunlight is AM1.5G. The sphere is far smaller than the wavelength, and a value for a range is a mean over photon energy. The dip is the lowest clear local minimum from 390 to 750 nm, and its place is only rough.", "The lowest plasmon is taken as the first energy at which ε₁ rises through zero with an ε₂ under 2, or under 5 if that zero is sharp. The strongest peak of energy loss can lie far higher. Over 8 eV ε₁ often grazes zero, so the plasmon can be many eV wide, and another zero could have counted. Its energy hasn't been tested against measurement."], "caution": "The crystal's structure or ground state is in some doubt; see the notes after the results.", "values": {"unscreened_plasma_energy_of_free_electrons_eV": 3.36, "least_unscreened_plasma_energy_over_polarisations_eV": 3.17, "polarisation_of_plasmon_and_onset": "none, as they are those of the mean ε", "lowest_plasmon_eV": 9.86, "interband_onset_eV": null, "reflectance_percent": {"450 nm": 60, "550 nm": 63, "633 nm": 64, "650 nm": 63}, "permittivity_at_633_nm": {"ε1": 10, "ε2": 46}, "dip_in_reflectance": {"wavelength_nm": 480, "reflectance_percent": 59}, "interband_ε2": {"0.5 eV": 3.2, "0.75 eV": 2.8, "1 eV": 9.8, "1.25 eV": 15, "1.5 eV": 42, "2 eV": 46, "3 eV": 26, "5 eV": 6.9}, "colour_CIELAB": {"L*": 83, "a*": 1, "b*": 2, "C*": 3}, "sunlight_absorbed_by_an_opaque_piece_percent": 42, "daylight_through_a_10_nm_film_percent": 11, "width_of_hyperbolic_range_eV": 0.0, "absorption_of_a_small_sphere_in_water_um2_per_um3": {"400 to 700 nm": 8.2, "700 to 1350 nm": 1.5}, "mean_interband_ε2_from_800_to_2500_nm": 13}, "structure": {"cell": {"a": 3.746, "c": 11.261}, "sites": [["Y", "1a", 0, 0, 0], ["Zr", "2g", 0, 0, 0.3352], ["Ni", "1c", 0.5, 0.5, 0], ["Ni", "2e", 0, 0.5, 0.5], ["Ni", "2h", 0.5, 0.5, 0.338], ["Ni", "4i", 0, 0.5, 0.1759]], "relaxed_in": "r²SCAN", "starting_structure": "a guess, made by putting other elements into a known structure and scaling its cell"}, "ground_state": {"method": "r²SCAN", "program": "dft", "energy_above_hull_meV_per_atom": 75, "magnetic_order": "none"}, "notes_on_the_results": {"notes": ["The free electrons' plasma energy is 3.36 eV (3.5 across c and 3.2 along c). The mean ε₁ first rises through zero at 0.59 eV, but with an ε₂ of 7.6 that is too damped to count as a plasmon. The lowest zero that is sharp, or has little loss, is the plasmon at 9.86 eV.", "Up to 8 eV, the mean ε₂ of the transitions between bands has a local peak of 47 at 1.7 eV. It is already over 1 at 0.3 eV, the lowest energy that is looked at, so no onset is given. A clear window, in which it stays under 1 just above the plasmon, is looked for only where the plasmon lies under 5 eV.", "Between 0.5 and 5 eV, a small sphere of it in water absorbs with its most prominent peak at 0.58 eV, where its cross-section for each volume is 7.1 μm² per μm³ and ε is −3.2 + 7.7i for the polarisation that absorbs most. By 5 eV that cross-section has risen further, to 71. The sphere's plasmon needs ε₁ near −3.5 and a small ε₂.", "From 2.43 eV to 2.63 eV, ε₁ is negative for one polarisation and positive for another. But to count as hyperbolic it has to be larger in size than ε₂ in both, and no such range is 0.05 eV wide. Within that stretch it comes nearest at 2.47 eV, where ε is −1.3 + 29i across c and 1.3 + 27i along c.", "The remaining notes are on the crystal's structure and ground state.", "Another structure of this formula, one from Alexandria in space group R-3m, lies 51 meV per atom below the crystal."]}, "run_times": {"this_property": ["r²SCAN single point with independent-particle optics (12 atoms, 384 k-points, 192-point k-mesh for the optics, 209 bands, k·p interpolation between the k-points): 6.3 min on 4 vCPUs (Intel Xeon)."]}}